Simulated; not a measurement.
{"material": "amorphous SiO₂/largely crystalline HfO₂ with an oxide layer of 75% Sr and 25% Te", "family": "dipole layers between amorphous silica and largely crystalline hafnia", "design": {"dopant": "Te", "codopant": "Sr", "share": 75}, "added_cations_1e14_per_cm2": {"Sr": 5.44, "Te": 1.81}, "method": "Learned potentials made this structure. NEP89 quenched the two films, and PET-MAD relaxed them, and then, with every mass set to 25 u, melted the middle of the stack at 5000 K, held it at 3200 K for 4.5 ps, cooled it to 1400 K in 9 ps and then to 100 K, and relaxed it. r²SCAN at 500 eV (PAW, Γ point, dipole correction) then relaxed it for up to 12 steps, towards 0.12 eV/Å. Atoms tagged 0 stayed where the potentials put them, and those tagged 2 moved as one body. The undoped stacks' and crystalline oxides' values were calculated beforehand in the DFT code, with the same PAW files. A threshold shift is the vacuum step of a blank, which is the same stack with a layer of HfO₂, less this stack's.", "check_against_measurements": "This method missed its check: for six elements, differences between mean shifts were 0.32 V off, where 0.25 was allowed and predicting no change gives 0.44. That supports a large change's direction, and not its size. The other quantities are unchecked. Measured with Sr alone, in other stacks: the most negative of five caps of unknown dose (Kirsch et al., Applied Physics Letters, 2008), whose shifts were 0.25 to 0.6 V in size (Sivasubramani et al., VLSI Symposium 2007). No measured shift was compared for Te.", "limits": "There is no silicon channel, gate metal or fixed charge, and the layer was put at the interface by hand. The potentials have no explicit long-range electrostatics. PET-MAD's energies favour large dipoles more than r²SCAN's do, so it probably exaggerates differences between layers. The slab's free faces can set its gap. The melt's height is fixed by an assumed volume for each oxide, which the added thickness mostly repeats.", "note": "This is one small glass. Its step scatters from glass to glass by 0.6 to 1.2 V, depending on the layer, so only the mean of many is a prediction. A state's shares are as the DFT code divides it among the atoms, and another division would give other shares.", "zero_of_the_shifts": "The blank only adds HfO₂ to HfO₂, which should shift nothing, yet its vacuum step lies 0.26 ± 0.05 V from that of the stack with no layer, for an unknown cause. So the zero of these shifts is unsure by about that much, and those from the blank were mostly more negative than the measured ones.", "threshold_shift_of_all_cells_V": {"mean": -1.175, "standard_error": 0.09, "cells": 128, "mean_from_the_stack_with_no_layer": -0.911}, "r2SCAN": {"vacuum_step_hafnia_less_silica_eV": -0.236, "slab_gap_eV": 2.956, "highest_filled_state_shares": {"Si": 0.0, "O": 0.95, "Hf": 0.04, "Sr": 0.0, "Te": 0.0}, "lowest_empty_state_shares": {"Si": 0.01, "O": 0.48, "Hf": 0.06, "Sr": 0.02, "Te": 0.43}, "threshold_shift_V": -1.677, "largest_force_left_eV_per_angstrom": 0.16, "dopants": {"Sr": {"effective_coordination_number": 5.03, "oxygen_bond_angstrom": 2.481, "share_of_its_oxygens_on_Si": 0.43, "share_of_its_oxygens_on_Hf": 0.57}, "Te": {"effective_coordination_number": 3.09, "oxygen_bond_angstrom": 1.931, "share_of_its_oxygens_on_Si": 0.14, "share_of_its_oxygens_on_Hf": 0.71}}, "Si_O_Si_bridges": 43, "oxygens_on_one_Si": 10, "O_O_bonds": 0}, "structure_from_the_learned_potentials": {"cell_angstrom": [10.5, 10.5, 29.0], "elements": "Si Si O O O O Si Si O Si Si Si O O Si O O O O O Si Si Si O Si Si O O Si Si O Si O O O O O Si Si O O O O O O O O O O O Si O Si O O O Si O O O Si O O O O O O O O Si Si O O O O O O O O Hf Hf O Hf Hf O O Hf O O Hf Hf O O O Hf O O O O O O O Hf O O Hf Hf Hf Hf O O Hf Hf O O O Hf Hf O O O O O O Hf O O Hf Hf O O O O Hf O O Hf O O O Hf O Hf O Sr O O O O O O Te O Sr Sr O O Sr Te O Sr Sr", "tags": "010100010111011111010101011000001110111100011011101101011010000110011010122222112222222112211212121211111112222112212221112122121212211111221111111111111111111111", "positions_angstrom": [[0.085, 1.847, 6.124], [1.024, 8.124, 9.157], [5.733, 1.923, 8.787], [1.346, 2.429, 10.91], [9.48, 2.924, 5.493], [9.494, 8.159, 6.064], [8.336, 3.964, 6.12], [1.182, 8.87, 12.195], [6.788, 7.422, 5.834], [2.921, 2.165, 10.791], [6.946, 1.944, 9.851], [3.614, 0.36, 12.18], [6.843, 3.628, 5.545], [3.654, 6.424, 11.659], [4.944, 6.957, 10.821], [6.937, 3.877, 15.375], [5.634, 5.656, 10.15], [10.391, 9.49, 12.844], [8.656, 5.58, 6.016], [7.46, 9.603, 12.846], [0.212, 9.227, 6.415], [0.362, 3.79, 11.074], [4.4, 2.756, 8.392], [0.266, 1.022, 18.055], [8.275, 7.118, 6.496], [8.716, 7.109, 9.605], [1.323, 8.878, 10.565], [4.267, 8.167, 5.053], [3.259, 9.254, 5.803], [3.869, 7.798, 8.171], [1.657, 8.867, 5.692], [5.261, 3.991, 5.806], [9.245, 2.285, 16.472], [8.224, 5.774, 10.402], [1.464, 7.353, 12.731], [4.216, 2.88, 5.181], [5.007, 10.456, 12.849], [6.559, 0.424, 12.634], [6.899, 4.931, 10.872], [3.638, 3.184, 9.777], [1.594, 2.156, 5.575], [10.28, 0.24, 5.928], [2.362, 7.375, 8.599], [4.632, 7.971, 9.596], [2.438, 9.908, 12.708], [8.092, 7.309, 8.116], [8.402, 1.553, 9.249], [3.403, 0.608, 10.557], [7.088, 3.462, 10.289], [3.715, 9.208, 7.374], [10.311, 1.024, 16.436], [8.369, 7.182, 13.028], [5.203, 6.975, 5.732], [10.001, 3.514, 12.384], [8.313, 3.641, 7.701], [8.223, 8.334, 10.569], [7.564, 8.133, 12.054], [0.012, 2.103, 7.726], [10.329, 7.056, 9.44], [4.516, 6.73, 7.172], [3.172, 1.799, 5.852], [5.078, 5.465, 5.106], [3.427, 1.845, 7.463], [1.366, 5.073, 11.27], [10.028, 3.72, 9.69], [3.462, 0.288, 5.296], [4.916, 3.97, 7.419], [7.001, 1.566, 13.731], [6.65, 1.014, 11.145], [9.313, 2.744, 8.594], [2.236, 5.959, 12.364], [0.502, 9.185, 8.034], [0.911, 1.251, 15.338], [4.318, 4.261, 22.134], [1.842, 2.506, 23.892], [4.651, 6.011, 23.946], [9.901, 2.504, 23.947], [1.842, 6.008, 23.893], [5.701, 2.497, 19.917], [9.604, 6.08, 18.587], [3.208, 9.508, 22.419], [7.091, 9.51, 23.891], [5.796, 7.757, 23.521], [0.544, 4.253, 23.522], [4.318, 0.759, 22.135], [1.79, 7.759, 21.933], [0.543, 7.754, 23.52], [3.275, 7.737, 18.403], [8.25, 0.859, 18.545], [0.547, 0.754, 23.522], [8.459, 9.507, 22.419], [3.99, 6.125, 16.267], [8.094, 4.403, 18.265], [9.571, 0.755, 22.134], [6.97, 5.51, 16.804], [7.041, 7.754, 21.933], [4.749, 9.01, 16.408], [1.842, 9.506, 23.892], [0.611, 7.3, 17.948], [7.092, 6.01, 23.893], [4.867, 2.239, 15.48], [2.958, 9.536, 20.275], [6.725, 4.192, 19.872], [6.618, 4.78, 12.437], [8.216, 2.693, 20.285], [1.684, 7.716, 19.743], [1.585, 4.248, 19.827], [3.207, 6.01, 22.419], [5.793, 0.757, 23.521], [4.65, 9.507, 23.946], [7.088, 2.506, 23.891], [4.21, 9.597, 18.42], [9.39, 9.67, 18.581], [9.901, 6.005, 23.944], [1.791, 4.257, 21.936], [5.633, 5.96, 20.184], [8.458, 2.504, 22.42], [8.458, 6.005, 22.419], [4.648, 2.511, 23.947], [8.165, 9.487, 20.283], [2.862, 2.509, 20.227], [8.481, 7.888, 18.337], [9.568, 4.253, 22.135], [0.182, 4.328, 18.163], [3.208, 2.51, 22.419], [7.04, 0.756, 21.935], [0.473, 9.48, 19.757], [5.793, 4.258, 23.522], [9.411, 2.674, 18.609], [7.038, 4.259, 21.936], [8.249, 6.046, 20.24], [1.791, 0.76, 21.934], [9.569, 7.756, 22.132], [6.936, 7.671, 19.799], [2.527, 5.153, 13.718], [2.962, 5.995, 20.288], [6.68, 0.723, 19.785], [5.603, 4.44, 17.985], [4.319, 7.759, 22.132], [9.901, 9.505, 23.946], [1.664, 0.805, 19.79], [0.444, 6.023, 20.122], [4.288, 5.971, 18.632], [5.665, 9.303, 19.834], [0.356, 1.301, 13.136], [2.83, 0.491, 18.191], [5.58, 0.582, 18.063], [6.416, 6.865, 15.22], [6.107, 6.981, 17.962], [2.815, 4.565, 18.188], [8.872, 6.012, 16.306], [4.64, 7.576, 15.237], [0.383, 2.532, 20.003], [4.109, 2.493, 17.966], [8.709, 8.282, 15.123], [5.98, 7.706, 11.829], [9.544, 10.052, 16.462], [8.592, 4.916, 13.743], [6.692, 1.981, 15.685], [3.405, 2.048, 12.417], [4.691, 3.987, 13.708], [1.56, 5.45, 16.324]]}, "structure_after_r2SCAN": {"cell_angstrom": [10.5, 10.5, 29.0], "elements": "Si Si O O O O Si Si O Si Si Si O O Si O O O O O Si Si Si O Si Si O O Si Si O Si O O O O O Si Si O O O O O O O O O O O Si O Si O O O Si O O O Si O O O O O O O O Si Si O O O O O O O O Hf Hf O Hf Hf O O Hf O O Hf Hf O O O Hf O O O O O O O Hf O O Hf Hf Hf Hf O O Hf Hf O O O Hf Hf O O O O O O Hf O O Hf Hf O O O O Hf O O Hf O O O Hf O Hf O Sr O O O O O O Te O Sr Sr O O Sr Te O Sr Sr", "tags": "010100010111011111010101011000001110111100011011101101011010000110011010122222112222222112211212121211111112222112212221112122121212211111221111111111111111111111", "positions_angstrom": [[0.085, 1.847, 6.124], [1.015, 8.112, 9.153], [5.733, 1.923, 8.787], [1.299, 2.474, 10.936], [9.48, 2.924, 5.493], [9.494, 8.159, 6.064], [8.336, 3.964, 6.12], [1.19, 8.872, 12.205], [6.788, 7.422, 5.834], [2.859, 2.147, 10.761], [6.948, 1.905, 9.837], [3.58, 0.349, 12.13], [6.843, 3.628, 5.545], [3.645, 6.505, 11.606], [4.98, 6.931, 10.787], [6.691, 4.183, 15.39], [5.619, 5.57, 10.184], [10.394, 9.464, 12.869], [8.656, 5.58, 6.016], [7.466, 9.575, 12.773], [0.212, 9.227, 6.415], [0.366, 3.878, 11.021], [4.4, 2.756, 8.392], [0.321, 1.661, 17.614], [8.275, 7.118, 6.496], [8.734, 7.082, 9.585], [1.274, 8.852, 10.571], [4.267, 8.167, 5.053], [3.259, 9.254, 5.803], [3.869, 7.798, 8.171], [1.657, 8.867, 5.692], [5.261, 3.991, 5.806], [9.399, 3.0, 16.033], [8.22, 5.731, 10.312], [1.45, 7.353, 12.758], [4.216, 2.88, 5.181], [4.999, 10.415, 12.723], [6.555, 0.406, 12.539], [6.94, 4.901, 10.889], [3.599, 3.166, 9.752], [1.594, 2.156, 5.575], [10.28, 0.24, 5.928], [2.362, 7.375, 8.599], [4.687, 7.944, 9.556], [2.469, 9.841, 12.691], [8.092, 7.309, 8.116], [8.42, 1.55, 9.238], [3.258, 0.572, 10.509], [7.082, 3.388, 10.385], [3.715, 9.208, 7.374], [10.356, 1.652, 16.001], [8.478, 7.176, 12.963], [5.203, 6.975, 5.732], [9.93, 3.677, 12.28], [8.313, 3.641, 7.701], [8.264, 8.315, 10.533], [7.605, 8.09, 12.02], [0.012, 2.103, 7.726], [10.343, 7.015, 9.391], [4.516, 6.73, 7.172], [3.172, 1.799, 5.852], [5.078, 5.465, 5.106], [3.427, 1.845, 7.463], [1.398, 5.137, 11.181], [10.052, 3.756, 9.627], [3.462, 0.288, 5.296], [4.916, 3.97, 7.419], [7.039, 1.569, 13.525], [6.652, 0.832, 10.987], [9.313, 2.744, 8.594], [2.246, 5.996, 12.305], [0.502, 9.185, 8.034], [0.878, 1.691, 14.806], [4.319, 4.984, 21.709], [1.842, 3.228, 23.467], [4.651, 6.733, 23.521], [9.901, 3.226, 23.522], [1.842, 6.731, 23.468], [5.665, 3.15, 19.514], [9.568, 6.778, 18.162], [3.208, 10.23, 21.994], [7.091, 10.232, 23.466], [5.796, 8.479, 23.096], [0.544, 4.976, 23.097], [4.318, 1.481, 21.71], [1.791, 8.481, 21.508], [0.544, 8.477, 23.096], [3.259, 8.49, 17.988], [8.278, 1.56, 18.074], [0.547, 1.476, 23.097], [8.459, 10.229, 21.994], [3.974, 6.817, 15.96], [8.045, 5.025, 17.938], [9.571, 1.478, 21.709], [6.879, 6.023, 16.442], [7.041, 8.477, 21.509], [4.846, 9.645, 16.013], [1.842, 10.228, 23.467], [0.567, 8.041, 17.526], [7.093, 6.732, 23.468], [4.791, 2.343, 15.178], [2.975, 10.255, 19.841], [6.672, 4.874, 19.498], [6.724, 4.84, 12.457], [8.173, 3.311, 19.863], [1.653, 8.438, 19.329], [1.547, 4.962, 19.416], [3.207, 6.733, 21.994], [5.794, 1.479, 23.096], [4.65, 10.229, 23.521], [7.089, 3.228, 23.466], [4.209, 10.278, 17.94], [9.411, 10.349, 18.147], [9.902, 6.727, 23.519], [1.791, 4.98, 21.511], [5.617, 6.704, 19.822], [8.458, 3.226, 21.995], [8.458, 6.728, 21.994], [4.648, 3.233, 23.522], [8.183, 10.219, 19.852], [2.844, 3.23, 19.792], [8.466, 8.6, 17.89], [9.569, 4.975, 21.71], [0.162, 5.034, 17.761], [3.208, 3.232, 21.994], [7.041, 1.479, 21.51], [0.474, 10.189, 19.361], [5.793, 4.981, 23.098], [9.425, 3.366, 18.161], [7.038, 4.981, 21.511], [8.238, 6.78, 19.807], [1.791, 1.482, 21.509], [9.569, 8.478, 21.707], [6.931, 8.369, 19.366], [2.552, 5.186, 13.642], [2.941, 6.73, 19.876], [6.777, 1.484, 19.401], [5.514, 5.131, 17.715], [4.32, 8.481, 21.708], [9.901, 10.227, 23.521], [1.686, 1.502, 19.368], [0.428, 6.743, 19.699], [4.261, 6.701, 18.264], [5.715, 10.108, 19.263], [-0.296, 1.33, 12.866], [2.898, 1.209, 17.773], [5.733, 1.432, 17.457], [6.401, 7.415, 14.892], [6.119, 7.612, 17.579], [2.774, 5.296, 17.8], [8.825, 6.507, 16.032], [4.677, 8.18, 14.87], [0.363, 3.213, 19.565], [4.045, 3.252, 17.572], [8.868, 8.672, 14.858], [6.028, 7.658, 11.781], [9.491, 10.727, 16.038], [8.662, 4.914, 13.855], [6.545, 2.133, 15.69], [3.462, 2.037, 12.325], [4.71, 4.015, 13.481], [1.576, 6.099, 15.886]]}, "run_times": ["melt and quench of 2 cells with the learned potential PET-MAD, 64 runs (162 atoms): 2,706 to 5,179 s each on 4 vCPUs (AMD EPYC, Intel Xeon).", "r²SCAN relaxation, 128 runs (162 atoms): 121 to 1,333 s each on 16 vCPUs (AMD EPYC, Intel Xeon).", "HSE06 single point, 4 runs (162 atoms): 609 to 1,243 s each on 16 vCPUs (AMD EPYC, Intel Xeon)."]}